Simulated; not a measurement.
{"formula": "Cs2NbF6", "space_group": "C2/m", "property": "effective masses", "method": {"name": "r²SCAN without spin–orbit coupling or phonons, as the bare bands' conductivity masses, averaged over each edge's carriers at 300 K", "program": "The DFT code and BoltzTraP2 26.3.1"}, "notes": ["A carrier's mass is the harmonic mean over directions.", "The distance to the next band is the least at one k-point, among the states within 0.1 eV of the edge.", "A density-of-states mass is that of one band with both spins which would hold as many carriers.", "The moments are held in their order, which a real crystal may have lost at 300 K. Another order, even of nearly the same energy, can halve or double a heavy mass.", "Values are capped at 50 mₑ. A heavier mass is only rough, and the interpolation's noise can make it far too light.", "Coordinates of k are in the reciprocal axes of the conventional cell.", "The remaining notes are on the crystal's structure and ground state.", "r²SCAN can choose the wrong magnetic order, or give one to a crystal that really has none."], "caution": "Some of these results are doubtful; see the notes after them.", "structure": {"cell": {"a": 10.759, "b": 6.441, "c": 4.997, "beta": 90.63}, "sites": [["Cs", "4i", 0.3353, 0, 0.2988], ["Nb", "2a", 0, 0, 0], ["F", "4i", 0.1422, 0, 0.7625], ["F", "8j", 0.0778, 0.2312, 0.214]], "relaxed_in": "r²SCAN", "starting_structure": "a calculated one from the Materials Project"}, "values": {"electron_mass_mₑ": 36, "electron_masses_by_direction_mₑ": {"along a": 22, "along b": "over 50", "along c": "over 50"}, "electron_density_of_states_mass_mₑ": 18, "effective_density_of_conduction_states_at_300_K_per_cm3": 2e+21, "conduction_bottom_at": "Γ", "distance_to_the_next_conduction_band_of_its_spin_eV": 0.0, "distance_to_the_conduction_bottom_of_the_other_spin_eV": 0.45, "hole_mass_mₑ": 34, "hole_masses_by_direction_mₑ": {"along b": 12, "at 38° from the normal to the ab plane": "over 50", "at 38° from a": "over 50"}, "hole_density_of_states_mass_mₑ": 18, "effective_density_of_valence_states_at_300_K_per_cm3": 1.9e+21, "valence_top_at": "zone-boundary point k = (0.5, 0.5, 0)", "distance_to_the_next_valence_band_of_its_spin_eV": "over 3", "distance_to_the_valence_top_of_the_other_spin_eV": "over 3"}, "ground_state": {"method": "r²SCAN", "program": "dft", "energy_above_hull_meV_per_atom": 0, "magnetic_order": "ferromagnetic", "kind_of_order_is_decided_in_this_method": false}, "notes_on_the_results": {"notes": ["The conduction band comes within 0.02 eV of its bottom at the zone-boundary point k = (0.5, 0.5, 0) too.", "Electrons, whose edge lies at Γ: 21.9 mₑ along a, 52 along b and 55 along c, with a harmonic mean of 36.0. Their band comes within 0.02 eV of that edge at the zone-boundary point k = (0.5, 0.5, 0), where the gap counts as direct. Their density-of-states mass, that of one band with both spins which would hold as many carriers as all their valleys do, is 18.2 mₑ. At the edge's own wavevector, the next band of its spin lies 0.03 eV higher. Among the states within 0.1 eV of the edge, that vertical distance falls to zero. The other spin's edge lies about 0.45 eV higher.", "Holes, whose edge lies at the zone-boundary point k = (0.5, 0.5, 0): 12.3 mₑ along b, 210 at 38° from the normal to the ab plane and 600 at 38° from a, with a harmonic mean of 34.1. Their density-of-states mass, that of one band with both spins which would hold as many carriers as all their valleys do, is 18.1 mₑ. At the edge's own wavevector, the next band of its spin lies 5.47 eV lower. Among the states within 0.1 eV of the edge, that vertical distance falls to about 5.32 eV. The other spin's edge lies about 5.26 eV lower.", "The gap of these bands, 0.79 eV, is well under HSE06's, 2.31, so their edges may be other states than the real ones, or have other shapes.", "The remaining notes are on the crystal's structure and ground state.", "The crystal's relaxation began in space group P-3m1 with 9 atoms in the primitive cell, and didn't keep that symmetry.", "The magnetic order is undecided, since the lowest states are too close to rank with confidence.", "Without a U, the gap in r²SCAN of a compound with moments on an open d shell can be several times too narrow."], "on_the_method": {"known_error": "We have no test on magnets or on bands as narrow as its electrons' and holes', whose masses depend strongly on the functional, and whose real carriers often hop as small polarons."}}, "run_times": {"this_property": ["r²SCAN single point with band energies, 5 runs (9 atoms, 240 k-points, spin-polarised): from 10 s (bands at 1 k-point) to 49 s (bands at 320 k-points) on 16 vCPUs, summing to 1.9 min.", "BoltzTraP2, band interpolation and Boltzmann transport (9 atoms, 4 bands, 232 irreducible k-points): 3 s on 4 vCPUs (AMD EPYC).", "Together these used 30 vCPU-minutes."]}}